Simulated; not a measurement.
{"formula": "PtSnS4", "space_group": "C2/m", "property": "relaxed structure and formation energy", "method": {"name": "r²SCAN+rVV10", "program": "dft", "known_error": "On layered crystals in our tests, it missed measured formation enthalpies by 0.08 eV per atom and volumes by 1.9% on average. Its competing phases and elements may have used any of our builds. Put on one zero, their energies agreed within 0.13 meV per atom in nine of ten, but about one magnetic run in fifty ended in another state."}, "notes": ["A learned potential took the relaxation's first steps, and DFT finished it. No distortion of lower symmetry was looked for, except any that an order of spins or orbitals brings, so the crystal may be unstable against one.", "The values with spin–orbit coupling rest on a further run, with no atom moved. All the others leave it out.", "The hull is built from a list of measured and predicted phases of these elements, in the same method. Most of those were relaxed by a learned potential and then loosely by DFT, which in a few left the potential's cell as it was.", "In our tests the cohesive energies of 22 transition metals missed by 0.4 eV per atom on average, and a compound carries its elements' errors in proportion.", "A label such as S1 counts that element's sites, in the structure's order.", "The formation energy is relative to fcc Pt, grey Sn and orthorhombic S₈.", "The gap in r²SCAN+rVV10 is typically 20 to 30% too narrow, by our tests."], "structure": {"cell": {"a": 11.412, "b": 3.605, "c": 6.221, "beta": 100.86}, "sites": [["Pt", "2a", 0, 0, 0], ["Sn", "2d", 0, 0.5, 0.5], ["S", "4i", 0.1247, 0, 0.3552], ["S", "4i", 0.3841, 0, 0.1063]], "relaxed_in": "r²SCAN+rVV10", "before_relaxation": {"source": "a calculated one from the Alexandria database", "space_group": "C2/m", "cell": {"a": 12.346, "b": 3.644, "c": 6.295, "beta": 99.92}, "sites": [["Pt", "2a", 0, 0, 0], ["Sn", "2d", 0, 0.5, 0.5], ["S", "4i", 0.1155, 0, 0.3499], ["S", "4i", 0.3934, 0, 0.1095]]}}, "values": {"formation_energy_eV_per_atom": -0.503, "energy_above_hull_meV_per_atom": 3, "cohesive_energy_eV_per_atom": 4.15, "band_gap_eV": 1.39, "gap_is_direct": false, "least_direct_gap_eV": 1.78, "density_g_per_cm3": 5.84, "volume_Å3_per_atom": 20.95, "magnetic_order": "none", "formation_energy_with_spin_orbit_eV_per_atom": -0.502, "band_gap_with_spin_orbit_eV": 1.43, "least_direct_gap_with_spin_orbit_eV": 1.79, "dimensions_of_bonding": 2, "is_polar": false, "nearest_neighbours_Å": {"Pt–S": 2.39, "Sn–S": 2.55}, "neighbours": {"Pt": "6 S (2 at 2.39 and 4 at 2.40 Å) [PtS₆ octahedron, angles 83 to 97°]", "Sn": "6 S (2 at 2.55 and 4 at 2.56 Å) [SnS₆ octahedron, angles 83 to 97°]", "S1": "1 Pt at 2.39 Å and 2 Sn at 2.56 Å", "S2": "2 Pt at 2.40 Å and 1 Sn at 2.55 Å"}, "shortest_distances_of_other_pairs_Å": {"Pt–Sn": 3.6, "Pt–Pt": 3.61, "Sn–Sn": 3.61}, "lowest_mixture_of_other_formulas": [{"formula": "Pt2SnS6", "space_group": "C2/m", "share_of_atoms": 0.5, "formation_energy_eV_per_atom": -0.487, "structure_is_from": "Alexandria"}, {"formula": "PtSn2S6", "space_group": "P-31m", "share_of_atoms": 0.5, "formation_energy_eV_per_atom": -0.524, "structure_is_from": "our own calculations"}], "energy_above_that_mixture_meV_per_atom": 3}, "notes_on_the_results": {"notes": ["Through its 6 S, Pt shares edges with 2 Pt and 4 Sn. Through its 6 S, Sn shares edges with 4 Pt and 2 Sn.", "The strongest bonds, judged by their lengths, form layers, and the shortest contact between those is S–S at 3.57 Å.", "Another structure of this formula, one from OQMD in space group P2/m, lies 4 meV per atom above the crystal, which counts as a tie, and has nearly the same volume.", "No moments survive from a start with parallel spins.", "The band gap is indirect, from the zone-boundary point k = (1, 0, 0) to a point near k = (0.56, 0.22, 0.22). The least direct gap lies at a point near k = (0.06, 0.16, 0.14). Here k is in the reciprocal axes of the conventional cell."]}, "run_times": {"relaxation_and_ground_state": ["The learned potential PET-MAD, first guess at the structure, which DFT may not use (6 atoms): 12 s on 4 vCPUs (AMD EPYC).", "r²SCAN+rVV10 single point, 2 runs (6 atoms): 7 s (60 k-points) and 12 s (80 k-points, spin-polarised) on 4 vCPUs (AMD EPYC).", "r²SCAN+rVV10 relaxation (6 atoms, 80 k-points, 8 steps): 19 s on 4 vCPUs (AMD EPYC).", "r²SCAN+rVV10 relaxation (6 atoms, 300 k-points, 4 steps): 11 s on 16 vCPUs (AMD EPYC).", "r²SCAN+rVV10 single point with band energies, 3 runs (6 atoms, 80 k-points): from 7 s (bands at 15 k-points) to 18 s (bands at 142 k-points) on 4 vCPUs (AMD EPYC), summing to 37 s.", "r²SCAN+rVV10+SOC single point with band energies (6 atoms, 60 k-points, bands at 13 k-points): 7 s on 16 vCPUs (AMD EPYC).", "Together these used 11 vCPU-minutes."]}}